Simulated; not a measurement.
{"material": "WSi₂N₄ on PtS₂", "family": "stacked monolayers of unlike semiconductors", "design": {"first": "PtS2", "second": "WSi2N4"}, "what": "The band offsets of one monolayer on another. The barrier for an electron is the second sheet's conduction edge less the first's, and for a hole the first's valence edge less the second's. Where a sheet's two faces are of different elements, the one named last faces the other sheet. A polar sheet's free structure may be given either way up. No sheet's stability was tested. Structures are Cartesian, in Å.", "method": "Each free sheet is relaxed in r²SCAN+rVV10 within its structure type, after a rough relaxation in PBEsol. Its band edges against the vacuum are HSE06's, with r²SCAN's shift by spin–orbit coupling. A slightly strained common cell, relaxed in r²SCAN+rVV10, adds the dipole that joining makes. It stands for a twisted or incommensurate stack, on which the spacing and binding depend. The sheets' mixing of states and screening of each other are left out, as are excitons, and an alloy is one ordered cell. All is in VASP, without spin polarisation.", "check_against_measurements": {"summary": "No barrier for electrons was scored against a measurement in this family. Five between dichalcogenides of Mo, W or Pt were missed by 0.07 eV on average (Baranowski 2017, Li 2021, Catanzaro 2023, Zhao 2024, Zhang 2025). The one that was found for another sheet, from MoS₂ into BN, is converted from two measurements for holes that disagree (Xing 2020, Huberich 2026), and the calculation is 1.3 eV under their mean. The barrier for holes failed its check, mostly through doubtful measurements that it missed by up to 2.8 eV, as from WSe₂ into SnS₂ (Zribi 2019). It was 0.4 to 0.5 eV too small into BN from three dichalcogenides (Ulstrup 2019, Sushko 2020, Magorrian 2022), and 0.4 too large from MoSe₂ into PbI₂ (Xiao 2020). From WS₂ into GaS it is 0.97 eV, against 0.58 for stoichiometric GaS and 0.92 for a sulphur-poor film (Lu 2021). The least change below is a guess from those misses. No binding energy was checked.", "properties": {"barrier for electrons": {"bar": "unchecked", "least_change_taken_as_resolved": "0.6 eV"}}, "failed": {"barrier for holes": "an error in a change of 1.12 eV, against a bar of 0.35 and 1.07 for predicting no change, mostly through three doubtful measurements among nine"}}, "first": {"name": "PtS2", "formula": "PtS2", "structure_type": "octahedra, like CdI₂", "edges_against_the_facing_vacuum_eV": {"r2SCAN": {"valence": -6.638, "conduction": -4.574}, "HSE06": {"valence": -7.033, "conduction": -4.344}, "HSE06_with_spin_orbit_shift": {"valence": -6.944, "conduction": -4.323}}, "edges_in_this_cell's_zone": ["0.49 Å⁻¹ from Γ", "0.46 Å⁻¹ from Γ"], "gap_eV": 2.621, "least_direct_gap_eV": 2.742, "vacuum_rise_from_far_to_facing_side_eV": -0.0, "before_relaxing": {"symbols": ["S", "Pt", "S"], "cell": [[3.4463, 0.0, 0.0], [-1.72315, 2.984583, 0.0], [0.0, 0.0, 16.719636]], "positions": [[-0.0, 1.989722, 7.0], [0.0, 0.0, 8.359818], [1.72315, 0.994861, 9.719636]]}, "relaxed": {"symbols": ["S", "Pt", "S"], "cell": [[3.526141, 0.0, 0.0], [-1.76307, 3.053728, 0.0], [0.0, 0.0, 16.491463]], "positions": [[-0.0, 2.035818, 7.0], [-0.0, 0.0, 8.245732], [1.76307, 1.017909, 9.491463]]}}, "second": {"name": "WSi2N4", "formula": "WSi2N4", "structure_type": "seven planes, like MoSi₂N₄", "edges_against_the_facing_vacuum_eV": {"r2SCAN": {"valence": -5.199, "conduction": -2.913}, "HSE06": {"valence": -5.583, "conduction": -2.824}, "HSE06_with_spin_orbit_shift": {"valence": -5.598, "conduction": -2.868}}, "edges_in_this_cell's_zone": ["Γ", "K"], "gap_eV": 2.73, "least_direct_gap_eV": 2.76, "vacuum_rise_from_far_to_facing_side_eV": 0.0, "before_relaxing": {"symbols": ["N", "Si", "N", "W", "N", "Si", "N"], "cell": [[2.9484, 0.0, 0.0], [-1.4742, 2.553389, 0.0], [0.0, 0.0, 21.318539]], "positions": [[1.4742, 0.85113, 7.0], [0.0, 1.70226, 7.643982], [0.0, 1.70226, 9.463982], [0.0, 0.0, 10.659269], [0.0, 1.70226, 11.854557], [0.0, 1.70226, 13.674557], [1.4742, 0.85113, 14.318539]]}, "relaxed": {"symbols": ["N", "Si", "N", "W", "N", "Si", "N"], "cell": [[2.895136, 0.0, 0.0], [-1.447568, 2.507261, 0.0], [0.0, 0.0, 20.969224]], "positions": [[1.447568, 0.835754, 7.0], [0.0, 1.671507, 7.492922], [0.0, 1.671507, 9.227917], [0.0, -0.0, 10.484612], [0.0, 1.671507, 11.741307], [0.0, 1.671507, 13.476302], [1.447568, 0.835754, 13.969224]]}}, "alignment": "type II, with electrons in PtS₂ and holes in WSi₂N₄, 1.42 eV apart", "barriers_from_first_into_second_eV": {"electron": 1.306, "hole": -1.196}, "stack": {"principal_strains": [[-0.0256, -0.0256], [0.0278, 0.0278]], "spacing_A": 3.324, "rigid_binding_meV_per_A2": 18.07, "rise_of_second_sheet_by_the_dipole_eV": -0.149, "before_relaxing": {"symbols": ["S", "Pt", "S", "S", "Pt", "S", "S", "Pt", "S", "N", "Si", "N", "W", "N", "Si", "N", "N", "Si", "N", "W", "N", "Si", "N", "N", "Si", "N", "W", "N", "Si", "N", "N", "Si", "N", "W", "N", "Si", "N"], "cell": [[5.950977, 0.0, 0.0], [2.975488, 5.153697, 0.0], [0.0, 0.0, 26.655687]], "positions": [[1.983658, 0.0, 7.0], [0.0, 0.0, 8.245732], [3.967318, 3.435799, 9.491463], [4.959147, 1.717899, 7.0], [2.975489, 1.717899, 8.245732], [3.967318, 1e-06, 9.491463], [1.983658, 3.435799, 7.0], [5.950977, 3.435798, 8.245732], [0.991829, 1.7179, 9.491463], [1.797745, 1.028949, 19.655687], [3.285488, 1.887899, 19.162765], [3.285488, 1.887899, 17.42777], [1.797744, 2.746849, 16.171075], [3.285488, 1.887899, 14.91438], [3.285488, 1.887899, 13.179385], [1.797745, 1.028949, 12.686463], [4.773233, 1.028949, 19.655687], [6.260977, 1.887899, 19.162765], [6.260977, 1.887899, 17.42777], [4.773233, 2.746849, 16.171075], [6.260977, 1.887899, 14.91438], [6.260977, 1.887899, 13.179385], [4.773233, 1.028949, 12.686463], [3.285489, 3.605798, 19.655687], [4.773233, 4.464748, 19.162765], [4.773233, 4.464748, 17.42777], [0.31, 0.17, 16.171075], [4.773233, 4.464748, 14.91438], [4.773233, 4.464748, 13.179385], [3.285489, 3.605798, 12.686463], [6.260978, 3.605798, 19.655687], [7.748721, 4.464748, 19.162765], [7.748721, 4.464748, 17.42777], [3.285489, 0.17, 16.171075], [7.748721, 4.464748, 14.91438], [7.748721, 4.464748, 13.179385], [6.260978, 3.605798, 12.686463]]}, "relaxed": {"symbols": ["S", "Pt", "S", "S", "Pt", "S", "S", "Pt", "S", "N", "Si", "N", "W", "N", "Si", "N", "N", "Si", "N", "W", "N", "Si", "N", "N", "Si", "N", "W", "N", "Si", "N", "N", "Si", "N", "W", "N", "Si", "N"], "cell": [[5.950977, 0.0, 0.0], [2.975488, 5.153697, 0.0], [0.0, 0.0, 26.787092]], "positions": [[1.979742, 0.005172, 7.000193], [0.000345, 0.000908, 8.303198], [3.978009, 3.43561, 9.591361], [4.95742, 1.712622, 7.000514], [2.976179, 1.718211, 8.300528], [3.963985, -0.006433, 9.59604], [7.942012, 3.437389, 7.0], [5.951778, 3.436412, 8.288345], [6.937381, 1.726061, 9.594391], [1.797816, 1.028002, 19.786804], [3.285591, 1.886746, 19.324034], [3.285888, 1.888694, 17.584647], [1.797861, 2.747663, 16.350514], [3.28591, 1.887727, 15.118734], [3.285183, 1.887767, 13.380259], [1.800391, 1.025872, 12.918976], [4.773375, 1.028053, 19.786667], [6.261145, 1.886641, 19.323732], [6.261745, 1.888254, 17.584126], [4.773761, 2.747198, 16.350849], [6.26159, 1.88862, 15.115923], [6.262001, 1.887355, 13.375839], [4.773572, 1.031276, 12.915716], [3.285618, 3.604859, 19.787092], [4.773251, 4.463524, 19.323932], [4.77324, 4.465146, 17.584559], [0.310074, 0.170613, 16.350198], [4.773659, 4.464339, 15.118043], [4.771975, 4.462869, 13.379295], [3.28084, 3.606137, 12.924483], [6.261075, 3.604846, 19.786713], [7.748915, 4.463532, 19.323884], [7.749144, 4.465384, 17.584423], [3.285285, 0.170619, 16.351514], [7.74617, 4.466397, 15.117277], [7.745543, 4.465939, 13.378024], [6.258912, 3.604933, 12.913137]]}}, "run_times": ["r²SCAN+rVV10 relaxation of a free sheet in VASP, on 9×9 k-points (3 atoms): 196 s on 16 vCPUs (Intel Xeon).", "r²SCAN and HSE06 bands of a free sheet in VASP, on 18×18 k-points, 2 runs (3 to 7 atoms): 285 to 476 s each on 16 vCPUs (AMD EPYC, Intel Xeon).", "r²SCAN bands of a free sheet with spin–orbit coupling in VASP, on 36×36 k-points, 2 runs (3 to 7 atoms): 313 to 925 s each on 16 vCPUs (AMD EPYC).", "r²SCAN+rVV10 relaxation of a free sheet in VASP, on 11×11 k-points (7 atoms): 219 s on 16 vCPUs (AMD EPYC).", "r²SCAN+rVV10 search for the stack's spacing in VASP, on 4×4 k-points (37 atoms): 386 s on 16 vCPUs (AMD EPYC).", "r²SCAN+rVV10 relaxation of the stack in VASP, on 4×4 k-points (37 atoms): 920 s on 16 vCPUs (AMD EPYC).", "r²SCAN+rVV10 energy and dipole of the stack in VASP, on 4×4 k-points (37 atoms): 306 s on 16 vCPUs (Intel Xeon).", "r²SCAN+rVV10 energy and dipole of the stack's lower sheet in VASP, on 4×4 k-points (9 atoms): 66 s on 16 vCPUs (AMD EPYC).", "r²SCAN+rVV10 energy and dipole of the stack's upper sheet in VASP, on 4×4 k-points (28 atoms): 155 s on 16 vCPUs (AMD EPYC)."]}